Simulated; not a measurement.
{"formula": "TiF4", "space_group": "P2_1/c", "property": "relaxed structure and formation energy", "method": {"name": "r²SCAN+rVV10", "program": "dft", "known_error": "On layered crystals in our tests, it missed measured formation enthalpies by 0.08 eV per atom and volumes by 1.9% on average; but in 131 F-rich crystals, r²SCAN+rVV10, mostly without a U, made every volume smaller than the measured one, by 6% on average. Its competing phases and elements may have used any of our builds. Put on one zero, their energies agreed within 0.13 meV per atom in nine of ten, but about one magnetic run in fifty ended in another state."}, "notes": ["The hull is built from a list of measured and predicted phases of these elements, in the same method. Most of those were relaxed by a learned potential and then loosely by DFT, which in a few left the potential's cell as it was.", "In our tests the cohesive energies of 22 transition metals missed by 0.4 eV per atom on average, and a compound carries its elements' errors in proportion.", "A label such as F1 counts that element's sites, in the structure's order.", "The gap of a halide in r²SCAN+rVV10 is typically 25 to 35% too narrow, by our tests."], "values": {"formation_energy_eV_per_atom": -3.646, "energy_above_hull_meV_per_atom": 10, "cohesive_energy_eV_per_atom": 5.34, "band_gap_eV": 5.22, "gap_is_direct": true, "least_direct_gap_eV": 5.22, "density_g_per_cm3": 3.35, "volume_Å3_per_atom": 12.28, "magnetic_order": "none", "dimensions_of_bonding": 2, "is_polar": false, "nearest_neighbours_Å": {"Ti–F": 1.74}, "neighbours": {"Ti": "6 F at 1.74 to 2.08 Å [TiF₆ octahedron, uneven bonds, angles 74 to 101°]", "F1": "2 Ti at 1.88 and 2.08 Å (171° apart)", "F2": "2 Ti at 1.92 and 2.05 Å (106° apart)", "F3": "1 Ti at 1.74 Å", "F4": "1 Ti at 1.74 Å"}, "shortest_distances_of_other_pairs_Å": {"Ti–Ti": 3.18}, "lowest_mixture_of_other_formulas": [{"formula": "TiF3", "space_group": "C2/c", "share_of_atoms": 0.533, "formation_energy_eV_per_atom": -3.669, "structure_is_from": "the Materials Project"}, {"formula": "TiF6", "space_group": "C2/c", "share_of_atoms": 0.467, "formation_energy_eV_per_atom": -2.508, "structure_is_from": "the Materials Project"}], "energy_above_that_mixture_meV_per_atom": -519}, "measured": ["Measured on TiF4 (Pnma): cohesive energy 5.06 eV per atom (heats of formation).", "Measured on TiF4 (Pnma): density 2.798 g/cm³ (293.7 K).", "Measured on TiF4 (Pnma): density 2.84 g/cm³ (powder, 283 K).", "Measured on TiF4 (amorphous): formation enthalpy -1649.3 kJ/mol (298 K).", "Measured on TiF4 (amorphous): formation enthalpy -1649.3 kJ/mol, or -3.4188 eV/atom (298 K).", "Measured on TiF4 (Pnma): formation enthalpy -1649.3 kJ/mol (298.15 K)."], "structure": {"cell": {"a": 4.987, "b": 5.425, "c": 9.151, "beta": 97.23}, "sites": [["Ti", "4e", 0.1614, 0.1527, 0.1311], ["F", "4e", 0.0045, 0.6297, 0.7485], ["F", "4e", 0.206, 0.6076, 0.4935], ["F", "4e", 0.2504, 0.1228, 0.5106], ["F", "4e", 0.4709, 0.1029, 0.2383]], "relaxed_in": "r²SCAN+rVV10", "before_relaxation": {"source": "a guess, made by putting other elements into another crystal's structure, and relaxing or resizing it with learned potentials", "space_group": "P2_1/c", "cell": {"a": 5.643, "b": 5.567, "c": 9.17, "beta": 99.8}, "sites": [["Ti", "4e", 0.1416, 0.1266, 0.1431], ["F", "4e", 0.0203, 0.6816, 0.7344], ["F", "4e", 0.1931, 0.5845, 0.4878], ["F", "4e", 0.2052, 0.1239, 0.5427], ["F", "4e", 0.4182, 0.0917, 0.2574]]}}, "notes_on_the_results": {"notes": ["DFT reaches this structure both by itself and after a learned potential has taken the relaxation's first steps. No distortion of lower symmetry was looked for, except any that an order of spins or orbitals brings, so the crystal may be unstable against one.", "Through its 6 F, Ti shares an edge with 1 Ti, and corners with 2 Ti (Ti–F–Ti 171°).", "The strongest bonds, judged by their lengths, form layers, and the shortest contact between those is F–F at 2.73 Å.", "The formation energy is relative to ω-Ti (lower in r²SCAN+rVV10 than its usual form) and F₂ molecules.", "The crystal lies 10 meV per atom above another structure of this formula, one from our own calculations in space group P-42_1m. That structure has a formation energy of −3.656 eV per atom and 12.2 Å³ per atom, and is listed with 10 atoms in its primitive cell. On its own mesh of k-points, that structure's gap is 5.2 eV in r²SCAN+rVV10.", "Another structure of this formula, one from the Materials Project in space group Pnma, lies 1 meV per atom below the crystal, which counts as a tie, and its volume is about 9% larger.", "No moments survive from a start with parallel spins.", "The band gap is direct, at Γ. The valence bands are as high at a point near k = (0.14, 0, 0.24), to within 0.01 eV. Here k is in the reciprocal axes of the conventional cell."]}, "run_times": {"relaxation_and_ground_state": ["The learned potential PET-MAD, first guess at the structure, which DFT may not use (20 atoms): 20 s on 4 vCPUs (AMD EPYC).", "r²SCAN+rVV10 single point, 2 runs (20 atoms, 36 k-points, spin-polarised): 6 s each on 16 vCPUs (AMD EPYC).", "r²SCAN+rVV10 relaxation, 4 runs (20 atoms): from 5 s (24 k-points, 2 steps) to 12 s (168 k-points, 2 steps) on 16 vCPUs (AMD EPYC), summing to 37 s.", "r²SCAN+rVV10 single point with band energies, 2 runs (20 atoms, 36 k-points): 6 s (bands at 32 k-points) and 11 s (bands at 95 k-points) on 16 vCPUs (AMD EPYC).", "Together these used 19 vCPU-minutes."]}}